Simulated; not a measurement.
{"material": "amorphous SiO₂/largely crystalline HfO₂ with an oxide layer of 75% Ce and 25% Lu", "family": "dipole layers between amorphous silica and largely crystalline hafnia", "design": {"dopant": "Lu", "codopant": "Ce", "share": 75}, "added_cations_1e14_per_cm2": {"Ce": 5.44, "Lu": 1.81}, "method": "Learned potentials made this structure. NEP89 quenched the two films, and PET-MAD relaxed them, and then, with every mass set to 25 u, melted the middle of the stack at 5000 K, held it at 3200 K for 4.5 ps, cooled it to 1400 K in 9 ps and then to 100 K, and relaxed it. r²SCAN at 500 eV (PAW, Γ point, dipole correction) then relaxed it for up to 12 steps, towards 0.12 eV/Å. Atoms tagged 0 stayed where the potentials put them, and those tagged 2 moved as one body. The undoped stacks' and crystalline oxides' values were calculated beforehand in the DFT code, with the same PAW files. A threshold shift is the vacuum step of a blank, which is the same stack with a layer of HfO₂, less this stack's.", "check_against_measurements": "This method missed its check: for six elements, differences between mean shifts were 0.32 V off, where 0.25 was allowed and predicting no change gives 0.44. That supports a large change's direction, and not its size. The other quantities are unchecked. No measured shift was compared for Ce. No measured shift was compared for Lu.", "limits": "There is no silicon channel, gate metal or fixed charge, and the layer was put at the interface by hand. The potentials have no explicit long-range electrostatics. PET-MAD's energies favour large dipoles more than r²SCAN's do, so it probably exaggerates differences between layers. The slab's free faces can set its gap. The melt's height is fixed by an assumed volume for each oxide, which the added thickness mostly repeats.", "note": "This is one small glass. Its step scatters from glass to glass by 0.6 to 1.2 V, depending on the layer, so only the mean of many is a prediction. A state's shares are as the DFT code divides it among the atoms, and another division would give other shares.", "zero_of_the_shifts": "The blank only adds HfO₂ to HfO₂, which should shift nothing, yet its vacuum step lies 0.26 ± 0.05 V from that of the stack with no layer, for an unknown cause. So the zero of these shifts is unsure by about that much, and those from the blank were mostly more negative than the measured ones.", "threshold_shift_of_all_cells_V": {"mean": -0.427, "standard_error": 0.062, "cells": 127, "mean_from_the_stack_with_no_layer": -0.159}, "r2SCAN": {"vacuum_step_hafnia_less_silica_eV": -0.885, "slab_gap_eV": 1.322, "highest_filled_state_shares": {"O": 0.95, "Si": 0.0, "Hf": 0.04, "Ce": 0.0, "Lu": 0.01}, "lowest_empty_state_shares": {"O": 0.04, "Si": 0.0, "Hf": 0.0, "Ce": 0.96, "Lu": 0.0}, "threshold_shift_V": -1.011, "largest_force_left_eV_per_angstrom": 0.849, "dopants": {"Ce": {"effective_coordination_number": 4.65, "oxygen_bond_angstrom": 2.216, "share_of_its_oxygens_on_Si": 0.64, "share_of_its_oxygens_on_Hf": 0.36}, "Lu": {"effective_coordination_number": 6.29, "oxygen_bond_angstrom": 2.27, "share_of_its_oxygens_on_Si": 0.21, "share_of_its_oxygens_on_Hf": 0.71}}, "Si_O_Si_bridges": 39, "oxygens_on_one_Si": 18, "O_O_bonds": 0}, "structure_from_the_learned_potentials": {"cell_angstrom": [10.5, 10.5, 29.0], "elements": "O O O O Si Si O Si Si Si Si O O Si O O O O Si O O O Si O O O Si Si O Si Si Si Si O O O O Si O O O Si O Si O O O O Si O O O O O O Si Si O Si O O O O O Si O O O O Si O O Hf O O O O O O O O O O O O O O Hf O Hf O Hf O O Hf O O O O O Hf Hf O Hf O O O O O Hf O Hf Hf Hf O Hf O Hf O Hf O O O O O O Hf Hf Hf O Hf O O O Hf Hf Hf O O O O Hf Hf O O O O O O O O Ce O Ce O O Ce Lu O Ce Lu O O Ce O Ce O", "tags": "11100110101111110100100100100100010101110111101110000011010011101010010111211112112221122211221212112121222222211222121212121112221211212112111211111111111111111111111", "positions_angstrom": [[2.006, 3.405, 10.715], [9.535, 4.735, 12.298], [0.418, 1.098, 15.151], [1.158, 9.436, 7.117], [10.282, 9.322, 7.923], [8.119, 3.861, 16.543], [3.891, 1.604, 11.584], [3.871, 9.848, 6.431], [3.008, 2.915, 11.962], [7.702, 5.45, 6.383], [3.718, 0.251, 9.285], [4.4, 7.133, 10.914], [3.961, 4.155, 12.365], [10.255, 6.162, 11.844], [8.446, 7.813, 18.361], [4.551, 1.617, 15.087], [6.388, 6.367, 6.184], [2.261, 8.389, 11.184], [8.786, 3.986, 8.776], [4.925, 8.612, 6.261], [10.355, 4.25, 9.142], [4.45, 1.598, 8.753], [5.206, 7.167, 6.944], [7.356, 8.843, 11.596], [5.641, 7.363, 8.509], [8.546, 9.056, 5.343], [3.639, 8.047, 12.046], [4.771, 2.083, 7.24], [7.656, 3.997, 5.648], [1.303, 4.585, 9.809], [1.164, 9.407, 5.505], [3.706, 4.853, 7.84], [9.131, 0.048, 5.746], [4.749, 5.043, 9.121], [3.899, 6.18, 6.904], [8.086, 3.662, 10.201], [9.299, 10.493, 7.376], [8.304, 3.668, 11.824], [6.72, 6.255, 10.583], [6.047, 4.122, 18.432], [9.624, 7.906, 7.463], [1.308, 9.575, 10.602], [3.744, 7.141, 13.402], [4.828, 0.282, 11.738], [6.218, 0.799, 12.303], [0.422, 7.996, 5.097], [2.241, 0.269, 10.016], [1.843, 9.084, 14.033], [5.336, 6.43, 9.787], [3.931, 3.467, 7.008], [6.352, 2.299, 7.107], [4.395, 0.877, 6.196], [0.125, 0.099, 5.04], [2.744, 9.601, 5.247], [9.942, 7.938, 15.914], [0.467, 8.846, 13.265], [9.46, 7.758, 5.827], [0.986, 5.817, 10.849], [7.792, 2.586, 6.454], [8.871, 6.288, 5.607], [7.124, 2.561, 16.507], [9.023, 2.27, 12.295], [6.968, 6.701, 13.097], [8.246, 1.367, 5.464], [7.498, 7.237, 11.65], [8.867, 2.793, 7.665], [0.614, 0.755, 18.198], [2.251, 5.004, 8.538], [7.91, 5.144, 7.988], [3.054, 4.527, 16.458], [3.472, 9.816, 8.019], [0.16, 9.276, 9.484], [1.768, 2.455, 18.534], [6.965, 3.96, 12.654], [1.384, 9.476, 23.957], [0.678, 7.713, 18.352], [0.821, 4.846, 14.292], [2.028, 5.876, 16.501], [3.391, 4.496, 18.115], [6.627, 5.978, 23.96], [3.073, 9.513, 20.237], [2.317, 3.046, 16.378], [1.699, 7.726, 22.14], [9.442, 9.481, 23.908], [9.439, 5.985, 23.915], [3.19, 7.755, 18.24], [3.089, 5.975, 20.28], [5.48, 0.728, 23.529], [4.229, 4.236, 21.947], [8.071, 5.982, 22.438], [7.772, 0.657, 14.612], [4.54, 7.754, 19.783], [4.229, 0.728, 21.942], [6.955, 4.23, 22.144], [6.168, 0.673, 15.903], [6.954, 0.73, 22.144], [4.579, 9.614, 15.636], [4.185, 5.988, 23.906], [9.409, 3.697, 15.601], [3.116, 0.792, 18.221], [5.483, 4.23, 23.532], [4.428, 0.713, 19.77], [6.953, 7.73, 22.147], [4.593, 4.27, 19.829], [1.702, 0.728, 22.14], [9.481, 0.73, 21.954], [9.441, 2.48, 23.909], [6.628, 9.48, 23.96], [1.7, 4.232, 22.135], [2.817, 9.478, 22.424], [4.186, 9.481, 23.897], [9.743, 0.716, 19.842], [1.818, 9.494, 18.567], [0.237, 0.728, 23.535], [9.48, 4.232, 21.955], [5.479, 7.729, 23.533], [3.043, 2.571, 20.156], [0.237, 4.229, 23.536], [5.601, 9.551, 19.998], [0.234, 7.727, 23.539], [8.415, 0.695, 18.344], [1.383, 5.975, 23.958], [5.576, 6.028, 20.062], [1.384, 2.482, 23.951], [5.832, 0.764, 18.037], [5.57, 2.368, 20.129], [7.047, 2.371, 18.716], [2.82, 5.98, 22.427], [8.069, 9.48, 22.436], [4.186, 2.481, 23.896], [9.774, 4.24, 19.852], [6.628, 2.48, 23.956], [4.224, 9.507, 12.557], [2.129, 2.361, 13.23], [8.071, 2.48, 22.435], [9.736, 7.73, 19.861], [2.818, 2.481, 22.422], [8.336, 9.484, 20.32], [0.354, 9.506, 20.046], [9.482, 7.727, 21.954], [8.374, 5.873, 20.213], [1.824, 6.068, 18.699], [7.127, 9.389, 18.559], [4.229, 7.728, 21.944], [0.371, 9.847, 11.913], [8.328, 2.49, 20.324], [4.258, 4.983, 15.482], [0.354, 2.464, 20.046], [9.048, 6.973, 11.173], [5.849, 7.797, 18.192], [0.762, 4.294, 18.353], [5.385, 5.246, 13.461], [0.37, 5.982, 20.155], [8.171, 0.1, 12.562], [7.334, 9.625, 16.546], [2.007, 9.475, 16.519], [3.342, 7.997, 15.66], [9.351, 10.085, 15.894], [0.253, 7.182, 13.053], [0.14, 2.904, 13.978], [7.074, 6.061, 18.422], [8.6, 3.827, 18.148], [9.554, 9.374, 13.881], [2.694, 0.842, 15.313], [4.842, 10.123, 10.245], [10.209, 6.078, 15.561], [7.703, 5.404, 16.321]]}, "structure_after_r2SCAN": {"cell_angstrom": [10.5, 10.5, 29.0], "elements": "O O O O Si Si O Si Si Si Si O O Si O O O O Si O O O Si O O O Si Si O Si Si Si Si O O O O Si O O O Si O Si O O O O Si O O O O O O Si Si O Si O O O O O Si O O O O Si O O Hf O O O O O O O O O O O O O O Hf O Hf O Hf O O Hf O O O O O Hf Hf O Hf O O O O O Hf O Hf Hf Hf O Hf O Hf O Hf O O O O O O Hf Hf Hf O Hf O O O Hf Hf Hf O O O O Hf Hf O O O O O O O O Ce O Ce O O Ce Lu O Ce Lu O O Ce O Ce O", "tags": "11100110101111110100100100100100010101110111101110000011010011101010010111211112112221122211221212112121222222211222121212121112221211212112111211111111111111111111111", "positions_angstrom": [[2.071, 3.387, 10.674], [9.384, 4.724, 12.168], [0.26, 1.044, 14.908], [1.158, 9.436, 7.117], [10.282, 9.322, 7.923], [7.678, 3.926, 16.041], [3.989, 1.655, 11.624], [3.871, 9.848, 6.431], [3.025, 2.926, 11.968], [7.702, 5.45, 6.383], [3.793, 0.222, 9.31], [4.209, 7.205, 10.721], [3.957, 4.168, 12.416], [10.118, 6.108, 11.648], [7.976, 7.812, 17.909], [4.307, 1.817, 14.927], [6.388, 6.367, 6.184], [2.018, 8.214, 11.122], [8.786, 3.986, 8.776], [4.925, 8.612, 6.261], [10.35, 4.18, 9.175], [4.45, 1.598, 8.753], [5.206, 7.167, 6.944], [7.369, 8.812, 11.516], [5.641, 7.363, 8.509], [8.546, 9.056, 5.343], [3.438, 7.954, 11.943], [4.771, 2.083, 7.24], [7.656, 3.997, 5.648], [1.318, 4.539, 9.792], [1.164, 9.407, 5.505], [3.706, 4.853, 7.84], [9.131, 0.048, 5.746], [4.742, 5.023, 9.108], [3.899, 6.18, 6.904], [7.961, 3.665, 10.123], [9.299, 10.493, 7.376], [8.191, 3.635, 11.734], [6.52, 6.213, 10.706], [5.538, 4.105, 17.979], [9.624, 7.906, 7.463], [1.278, 9.556, 10.591], [3.774, 7.084, 13.284], [4.692, 0.216, 11.848], [5.941, 0.393, 12.836], [0.422, 7.996, 5.097], [2.334, 0.18, 10.084], [1.681, 8.78, 13.918], [5.249, 6.436, 9.764], [3.931, 3.467, 7.008], [6.352, 2.299, 7.107], [4.395, 0.877, 6.196], [0.125, 0.099, 5.04], [2.744, 9.601, 5.247], [9.733, 7.949, 15.683], [0.304, 8.801, 13.148], [9.46, 7.758, 5.827], [0.949, 5.76, 10.816], [7.792, 2.586, 6.454], [8.871, 6.288, 5.607], [6.785, 2.567, 16.051], [8.949, 2.23, 12.09], [7.178, 6.667, 13.092], [8.246, 1.367, 5.464], [7.487, 7.202, 11.591], [8.867, 2.793, 7.665], [0.18, 0.718, 17.765], [2.251, 5.004, 8.538], [7.91, 5.144, 7.988], [2.605, 4.572, 16.12], [3.472, 9.816, 8.019], [0.117, 9.345, 9.482], [1.317, 2.508, 18.167], [6.874, 3.849, 12.619], [0.918, 9.499, 23.528], [0.251, 7.757, 18.039], [0.73, 4.812, 14.003], [1.617, 5.935, 16.185], [2.868, 4.439, 17.779], [6.16, 6.001, 23.531], [2.647, 9.557, 19.823], [1.848, 3.111, 15.964], [1.232, 7.749, 21.712], [8.975, 9.504, 23.479], [8.972, 6.008, 23.486], [2.74, 7.725, 17.9], [2.651, 5.978, 19.882], [5.013, 0.751, 23.1], [3.762, 4.258, 21.518], [7.604, 6.004, 22.009], [7.944, 0.884, 14.425], [4.119, 7.758, 19.381], [3.762, 0.751, 21.513], [6.488, 4.253, 21.716], [5.989, 0.698, 15.292], [6.487, 0.752, 21.715], [4.309, 9.723, 15.271], [3.718, 6.011, 23.476], [9.043, 3.885, 15.19], [2.704, 0.902, 17.789], [5.016, 4.253, 23.103], [4.02, 0.733, 19.345], [6.486, 7.753, 21.718], [4.147, 4.26, 19.428], [1.236, 0.751, 21.711], [9.015, 0.753, 21.525], [8.974, 2.502, 23.48], [6.161, 9.503, 23.531], [1.233, 4.255, 21.706], [2.35, 9.5, 21.995], [3.719, 9.504, 23.468], [9.276, 0.73, 19.422], [1.366, 9.495, 18.251], [-0.23, 0.751, 23.106], [9.014, 4.255, 21.526], [5.012, 7.752, 23.104], [2.592, 2.596, 19.765], [-0.23, 4.252, 23.107], [5.163, 9.545, 19.522], [-0.232, 7.75, 23.11], [8.045, 0.691, 17.833], [0.917, 5.998, 23.53], [5.144, 6.046, 19.589], [0.917, 2.505, 23.522], [5.469, 0.759, 17.559], [5.146, 2.365, 19.688], [6.593, 2.392, 18.224], [2.353, 6.003, 21.998], [7.602, 9.503, 22.007], [3.72, 2.504, 23.467], [9.28, 4.273, 19.427], [6.161, 2.502, 23.527], [3.816, 9.484, 12.402], [2.05, 2.31, 13.116], [7.605, 2.502, 22.006], [9.238, 7.751, 19.449], [2.352, 2.504, 21.993], [7.849, 9.517, 19.85], [-0.118, 9.54, 19.69], [9.015, 7.75, 21.525], [7.895, 5.902, 19.774], [1.346, 6.075, 18.364], [6.663, 9.406, 18.05], [3.762, 7.751, 21.515], [0.354, 9.909, 11.896], [7.869, 2.519, 19.836], [3.896, 5.075, 15.305], [-0.109, 2.474, 19.61], [8.943, 6.875, 10.864], [5.348, 7.813, 17.646], [0.274, 4.323, 17.954], [5.434, 5.234, 13.555], [-0.112, 5.995, 19.779], [8.126, 0.113, 12.47], [7.021, 9.633, 16.027], [1.777, 9.467, 16.248], [3.175, 7.976, 15.516], [9.193, 10.176, 15.82], [-0.046, 7.171, 12.869], [0.038, 2.855, 13.845], [6.596, 6.044, 17.946], [8.089, 4.036, 17.659], [9.408, 9.372, 13.748], [2.559, 0.856, 15.224], [4.962, 10.206, 10.31], [9.928, 6.15, 15.04], [6.911, 5.306, 15.687]]}, "run_times": ["melt and quench of 2 cells with the learned potential PET-MAD, 64 runs (167 atoms): 2,022 to 11,481 s each on 4 vCPUs (AMD EPYC, Intel Xeon).", "r²SCAN relaxation, 128 runs (167 atoms): 419 to 11,751 s each on 16 vCPUs (AMD EPYC, Intel Xeon).", "HSE06 single point, 4 runs (167 atoms): 603 to 1,278 s each on 16 vCPUs (AMD EPYC, Intel Xeon)."]}